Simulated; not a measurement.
{"formula": "Mn(VO)2(PO4)2·4H2O", "space_group": "I4/m", "property": "magnetic ordering temperature, exchange couplings and magnons", "method": {"name": "r²SCAN+U (U = 1.7 eV on Mn and 1 eV on V) fit to collinear orders' energies, with a classical Monte Carlo", "program": "The DFT code and UppASD 6.0.2", "known_error": "On oxides and fluorides with a U it was mostly too low, and came within a quarter of the measured ordering temperature for 7 of 9 in our first test but only 1 of 11 in a second, where it gave 0.1 to 2 times the measured one, and it was far too high for a ferromagnetic iodide."}, "notes": ["These values belong to the calculated collinear order, which may well not be the real one, and another order would have others.", "The couplings are from the energies of collinear orders, with the relaxed crystal held. 13 runs were made, in cells of up to 54 atoms. The k-meshes have 16 to 32 points.", "The model leaves out anisotropy, which can hold a collinear order against a small gain.", "The Curie–Weiss temperature is much rougher than an ordering temperature, and can have the wrong sign where couplings compete.", "A coupling's neighbours are the number of such pairs that an atom of its first site has, on average.", "With a U the couplings and magnons may still be too strong. Classical spins order too low, which can hide that in the temperature.", "The remaining notes are on the crystal's structure and ground state.", "In our tests on oxides, the gap in r²SCAN with a U missed measured ones by 0.5 eV on average, and was about as often too wide as too narrow.", "r²SCAN+U can choose the wrong magnetic order, or give one to a crystal that really has none."], "caution": "Some of these results are doubtful; see the notes after them.", "values": {"neel_temperature_K": null, "mean_field_temperature_K": null, "curie_weiss_temperature_K": 71, "model_keeps_the_order": false, "magnon_bandwidth_meV": null, "mean_spins_with_what_they_induce_μB": {"Mn": 5.0, "V": 1.0}, "chief_couplings": [{"pair": "Mn–V", "distance_Å": 3.74, "neighbours": 2, "spins": "parallel", "J_meV": 25.0}, {"pair": "Mn–V", "distance_Å": 5.36, "neighbours": 8, "spins": "half opposed", "J_meV": 0.02}, {"pair": "Mn–V", "distance_Å": 7.3, "neighbours": 8, "spins": "opposed", "J_meV": 0.0}, {"pair": "V–V", "distance_Å": 4.49, "neighbours": 4, "spins": "half opposed", "J_meV": 0.19}, {"pair": "V–V", "distance_Å": 6.05, "neighbours": 1, "spins": "parallel", "J_meV": -0.39}, {"pair": "V–V", "distance_Å": 6.26, "neighbours": 4, "spins": "opposed", "J_meV": -0.22}, {"pair": "Mn–Mn", "distance_Å": 6.26, "neighbours": 4, "spins": "opposed", "J_meV": -0.05}]}, "structure": {"cell": {"a": 6.263, "c": 13.539}, "sites": [["Mn", "2a", 0, 0, 0], ["V", "4e", 0, 0, 0.2765], ["H", "16i", 0.1212, 0.3187, 0.4414], ["P", "4d", 0, 0.5, 0.25], ["O", "4e", 0, 0, 0.158], ["O", "8h", 0.1922, 0.7115, 0], ["O", "16i", 0.0124, 0.3029, 0.3177]], "relaxed_in": "r²SCAN+U (U = 1.7 eV on Mn and 1 eV on V)", "starting_structure": "a calculated one from the Materials Project"}, "ground_state": {"method": "r²SCAN+U", "program": "dft", "energy_above_hull_meV_per_atom": 0, "magnetic_order": "antiferromagnetic", "kind_of_order_is_decided_in_this_method": false}, "notes_on_the_results": {"notes": ["They are fitted to E = −Σ J e·e over pairs of unit vectors, so a positive J favours parallel spins. There are 7 couplings, out to 7.3 Å, which take in those of longer bonds. The fit misses the energies by 0.00 meV per spin, where those energies span 34 meV per spin.", "All of one atom's couplings add up to: Mn +50.3, V +25.6 meV. In such a sum each counts as positive where it favours this order. In the model, parallel spins lie 0.39 meV per spin above this order, with the structure held.", "Cooled in UppASD, the model ends in a spiral or canted state, 0.26 meV per spin below this order. That gain is 1.5% of the cooled state's energy. In that state the V–V pairs at 4.49 Å that are opposed in this order have a mean cosine of 0.00, and the V–V pairs at 6.05 Å that are parallel in this order have a mean cosine of −1.00.", "In a classical Monte Carlo (UppASD) the cooled state orders at 7.4 K, against 140 K in mean field. Since that state isn't the collinear order that was calculated, neither of its temperatures is given as a value. Many other orders have almost the same energy, and the order in which the simulated sample began may only be frozen in, so the Monte Carlo's figure is an upper bound.", "With the same couplings, quantum spins that all had one S would have mean-field and Curie–Weiss temperatures (S + 1)/S times as large as these classical ones. But the model's moments differ in size, and if the real spins do too, no such factor holds.", "The remaining notes are on the crystal's structure and ground state.", "The magnetic order is undecided, since the lowest states are too close to rank with confidence.", "The gap depends on the order: in r²SCAN+U and on the same k-points, another state, with a net moment of 7.0 μB per formula unit, has a gap that is 0.24 eV narrower."]}, "run_times": {"this_property": ["r²SCAN+U single point, 10 runs (54 atoms, 16 k-points, spin-polarised): 12 to 29 s each on 16 vCPUs (Intel Xeon), summing to 3.2 min.", "r²SCAN+U single point, 3 runs (27 atoms, 32 k-points, spin-polarised): 22 to 38 s each on 4 vCPUs (Intel Xeon), summing to 85 s.", "UppASD, classical Heisenberg Monte Carlo temperature scan with the model's ground state (6 spins and 58 couplings per cell, supercells of some thousands of spins): 29 s on 16 vCPUs (AMD EPYC).", "Together these used 64 vCPU-minutes."]}}